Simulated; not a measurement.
{"formula": "SrPdGa", "space_group": "P-6m2", "property": "plasma frequency and Fermi velocity", "method": {"name": "r²SCAN", "program": "The DFT code and BoltzTraP2 26.3.1", "known_error": "In our tests on 28 metals, its plasma frequencies missed the measured ones by 13% in the median and were mostly too high, most of all in the magnets Fe and FeSn, at 1.7 and 2.6 times the measured."}, "notes": ["BoltzTraP2 interpolated the bands from 216 irreducible k-points. The sums over the Fermi surface are at 300 K, without spin–orbit coupling. The plasma frequency is Drude's, unscreened. All electrons are taken to have one mean free path λ, which isn't calculated. Correlations that make electrons heavier are left out."], "structure": {"cell": {"a": 4.345, "c": 4.515}, "sites": [["Sr", "1a", 0, 0, 0], ["Pd", "1d", "1/3", "2/3", 0.5], ["Ga", "1f", "2/3", "1/3", 0.5]], "relaxed_in": "r²SCAN", "starting_structure": "a calculated one from the Alexandria database"}, "values": {"plasma_frequency_eV": 5.55, "rms_fermi_velocity_1e5_m_per_s": 6.4, "resistivity_times_mean_free_path_1e-16_ohm_m2": 11.9, "lowest_plasma_frequency_eV": 4.24, "highest_plasma_frequency_eV": 6.1, "resistivity_times_mean_free_path_along_best_axis_1e-16_ohm_m2": 10.6, "resistivity_times_mean_free_path_along_worst_axis_1e-16_ohm_m2": 15.8}, "ground_state": {"method": "r²SCAN", "program": "dft", "energy_above_hull_meV_per_atom": 39, "magnetic_order": "none"}, "notes_on_the_results": {"notes": ["The plasma frequency is 6.10 eV in the ab plane and 4.24 along c, with a root mean square of 5.55. On their own k-mesh, these sums have 0.71 states per eV and atom at the Fermi level.", "The resistivity times λ is 10.6 × 10⁻¹⁶ Ω m² in the ab plane and 15.8 along c, with a harmonic mean of 11.9.", "The remaining notes are on the crystal's structure and ground state.", "The crystal lies 39 meV per atom above another structure of this formula, one built by analogy with a form of LaNiGa, in space group P2_1/c."]}, "run_times": {"this_property": ["r²SCAN single point with band energies, 3 runs (3 atoms, 9×9×9 k-mesh): from 15 s (bands at 216 k-points) to 22 s (bands at 320 k-points) on 4 vCPUs (Intel Xeon), summing to 54 s.", "BoltzTraP2, band interpolation and Boltzmann transport, 2 runs (3 atoms, 3 bands): 15 s (216 irreducible k-points) and 16 s (96 irreducible k-points) on 4 vCPUs (AMD EPYC).", "Together these used 5.7 vCPU-minutes."]}}